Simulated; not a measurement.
{"material": "amorphous SiO₂/largely crystalline HfO₂ with an oxide layer of 50% Pm and 50% Sm, at 10.9×10¹⁴ cations/cm²", "family": "thinner and thicker dipole layers between amorphous silica and largely crystalline hafnia", "design": {"dopant": "Pm", "codopant": "Sm", "share": 50, "cations": 12}, "added_cations_1e14_per_cm2": {"Pm": 5.44, "Sm": 5.44}, "method": "Learned potentials made this structure. NEP89 quenched the two films, and PET-MAD relaxed them, and then, with every mass set to 25 u, melted the middle of the stack at 5000 K, held it at 3200 K for 4.5 ps, cooled it to 1400 K in 9 ps and then to 100 K, and relaxed it. r²SCAN in our DFT code at 500 eV (PAW, Γ point, dipole correction) then relaxed it for up to 12 steps, towards 0.12 eV/Å. Atoms tagged 0 stayed where the potentials put them, and those tagged 2 moved as one body. The undoped stacks' and crystalline oxides' values were calculated beforehand in our DFT code, with the same PAW files. A threshold shift is the vacuum step of a blank, which is the same stack with a layer of HfO₂, less this stack's. The learned potential is poor for open 4f shells, so it melted La in place of Pm, and only the DFT relaxation tells the two apart. There Pm is trivalent, with its 4f electrons held in the core, so their levels are left out of the gap. The learned potential is poor for open 4f shells, so it melted Y in place of Sm, and only the DFT relaxation tells the two apart. There Sm is trivalent, with its 4f electrons held in the core, so their levels are left out of the gap. The blank's layer has as many cations as this one. What HSE06 adds to the blank is taken from a blank with eight. No cell was tested for whether bonds still join the silica to the hafnia.", "check_against_measurements": "At this dose the method failed its check. With La, Al and Y, mean shifts from the blank were 0.37 V off, where predicting no shift gives 0.29, though the three came out in the measured order. From the stack with no layer, which wasn't the check's zero, they were 0.20 V off. The measured values were interpolated or scaled from other doses, and the other elements and quantities are unchecked at this one. No measured shift was compared for Pm. No measured shift was compared for Sm.", "limits": "There is no silicon channel, gate metal or fixed charge, and the layer was put at the interface by hand. The potentials have no explicit long-range electrostatics. PET-MAD's energies favour large dipoles more than r²SCAN's do, so it probably exaggerates differences between layers. The slab's free faces can set its gap. The melt's height is fixed by an assumed volume for each oxide, which the added thickness mostly repeats.", "note": "This is one small glass. Its step scatters from glass to glass by 0.6 to 1.2 V, depending on the layer, so only the mean of many is a prediction. A state's shares are as our DFT code divides it among the atoms, and another division would give other shares.", "caution": "Some of these results are doubtful; see the notes after them.", "zero_of_the_shifts": "The blank only adds HfO₂ to HfO₂, which should shift nothing, yet its vacuum step lies 0.41 ± 0.05 V from that of the stack with no layer, for an unknown cause. So the zero of these shifts is unsure by about that much, and those from the blank were mostly more negative than the measured ones.", "threshold_shift_of_all_cells_V": {"mean": -0.766, "standard_error": 0.071, "cells": 128, "mean_from_the_stack_with_no_layer": -0.356}, "r2SCAN": {"vacuum_step_hafnia_less_silica_eV": -1.282, "slab_gap_eV": 3.983, "highest_filled_state_shares": {"O": 0.93, "Si": 0.0, "Hf": 0.01, "Pm": 0.03, "Sm": 0.02}, "lowest_empty_state_shares": {"O": 0.39, "Si": 0.0, "Hf": 0.61, "Pm": 0.0, "Sm": 0.0}, "threshold_shift_V": 0.213, "largest_force_left_eV_per_angstrom": 0.415, "dopants": {"Pm": {"effective_coordination_number": 4.79, "oxygen_bond_angstrom": 2.324, "share_of_its_oxygens_on_Si": 0.48, "share_of_its_oxygens_on_Hf": 0.48}, "Sm": {"effective_coordination_number": 6.16, "oxygen_bond_angstrom": 2.354, "share_of_its_oxygens_on_Si": 0.3, "share_of_its_oxygens_on_Hf": 0.67}}, "Si_O_Si_bridges": 41, "oxygens_on_one_Si": 14, "O_O_bonds": 0}, "HSE06_on_that_structure": {"vacuum_step_hafnia_less_silica_eV": -1.386, "slab_gap_eV": 4.974}, "structure_from_the_learned_potentials": {"cell_angstrom": [10.5, 10.5, 31.0], "elements": "O O Si O Si O Si O O O O Si O Si O O Si O O O O O O Si O O O O Si O O O Si Si Si O O Si O O Si O Si O O Si Si O O Si O Si Si O Si Si O O O O O O O O O O O Si O O Si Si O O Hf Hf O O O Hf Hf O O O O Hf Hf O Hf O Hf Hf O O O O O O O Hf Hf O O O O O O O O O Hf Hf O O O Hf Hf O O Hf O Hf O O O O Hf O Hf Hf O Hf Hf O O O O O Hf O Hf O O O O O Pm O Sm O Sm O O O O O O O O Sm Pm O O Sm Sm O Pm O Pm O O Sm Pm Pm", "tags": "000011001110110101010000001100001000010110110011101011110100011001001010111221221112122122212111212211112111122112121222212221112221122212121221111111111111111111111111111111", "positions_angstrom": [[2.664, 7.051, 7.539], [5.564, 3.476, 8.01], [6.219, 0.589, 7.04], [2.446, 10.055, 8.95], [4.313, 3.983, 11.947], [6.097, 1.26, 10.653], [6.163, 3.412, 6.51], [1.375, 8.033, 5.506], [6.928, 1.145, 13.299], [7.502, 6.923, 10.506], [9.79, 7.369, 11.892], [8.824, 4.387, 7.328], [5.243, 6.099, 17.262], [6.858, 1.833, 14.842], [7.292, 1.156, 8.152], [1.725, 4.204, 18.197], [5.41, 6.345, 6.016], [4.009, 7.141, 9.862], [6.736, 7.254, 5.707], [0.153, 10.438, 9.995], [0.376, 8.959, 7.758], [8.032, 5.595, 8.008], [9.531, 3.603, 8.568], [0.558, 3.048, 8.59], [3.46, 4.846, 8.589], [6.916, 9.828, 6.306], [4.682, 3.635, 10.407], [8.722, 1.786, 10.412], [0.179, 8.973, 6.159], [4.008, 6.889, 5.322], [3.392, 2.081, 8.611], [5.607, 4.732, 5.693], [1.247, 4.053, 11.413], [7.649, 8.38, 6.498], [3.836, 6.4, 8.466], [9.908, 4.815, 6.187], [5.872, 1.86, 6.043], [0.806, 10.07, 16.146], [5.21, 6.528, 7.615], [1.268, 8.137, 10.215], [9.394, 0.337, 10.882], [7.77, 8.082, 8.108], [8.155, 7.07, 12.05], [9.805, 6.751, 9.356], [9.162, 8.438, 5.86], [3.307, 0.58, 7.988], [8.226, 6.84, 9.022], [9.673, 0.204, 12.435], [5.536, 1.21, 15.552], [0.934, 4.253, 6.082], [4.912, 2.608, 12.681], [4.21, 3.451, 8.874], [7.43, 0.978, 9.77], [4.779, 10.376, 12.505], [1.026, 9.369, 9.18], [5.615, 1.217, 12.216], [0.987, 2.714, 5.46], [1.118, 5.635, 10.976], [1.383, 4.032, 7.611], [1.86, 5.415, 5.449], [4.829, 0.07, 7.736], [1.159, 3.109, 10.077], [8.047, 10.023, 10.29], [2.594, 0.757, 6.533], [7.766, 3.491, 6.528], [8.177, 1.105, 15.525], [0.278, 0.039, 5.653], [2.464, 6.873, 5.919], [2.696, 3.882, 12.1], [0.528, 1.597, 7.842], [0.271, 6.943, 10.631], [1.073, 1.298, 6.312], [2.296, 6.619, 21.063], [4.961, 8.615, 15.958], [8.987, 5.409, 21.486], [2.48, 8.683, 25.257], [1.009, 8.686, 23.863], [2.29, 0.092, 21.617], [8.98, 8.694, 23.656], [2.482, 1.681, 25.256], [9.094, 8.578, 21.562], [9.802, 1.39, 19.868], [4.576, 4.871, 19.704], [1.334, 10.434, 25.678], [0.257, 0.224, 17.57], [2.481, 5.179, 25.254], [10.397, 3.432, 24.141], [2.346, 3.518, 21.434], [7.734, 5.185, 25.241], [3.779, 6.932, 25.627], [5.144, 6.934, 24.151], [3.413, 1.756, 21.448], [3.778, 10.432, 25.632], [7.424, 4.692, 20.467], [6.67, 2.909, 18.248], [9.813, 3.216, 17.864], [8.98, 1.684, 23.659], [7.071, 1.905, 20.926], [1.012, 5.182, 23.858], [5.142, 10.433, 24.154], [3.638, 5.211, 21.549], [7.777, 10.071, 21.224], [6.71, 0.297, 18.346], [10.234, 6.938, 22.095], [3.726, 8.687, 23.671], [1.967, 1.625, 19.559], [10.238, 5.489, 19.824], [4.905, 3.402, 21.961], [6.969, 3.404, 14.867], [6.256, 8.685, 23.858], [5.145, 3.433, 24.151], [3.513, 5.093, 17.653], [9.772, 3.408, 21.841], [6.258, 1.682, 23.864], [3.617, 0.422, 17.434], [10.399, 6.934, 24.14], [0.925, 10.462, 20.133], [9.031, 6.937, 25.609], [6.588, 10.432, 25.676], [7.733, 8.685, 25.243], [8.984, 5.186, 23.656], [6.086, 0.032, 20.286], [1.334, 3.434, 25.678], [9.029, 10.436, 25.619], [3.73, 1.68, 23.67], [4.898, 0.042, 21.963], [1.145, 7.17, 19.434], [10.216, 10.436, 21.995], [7.736, 1.682, 25.247], [10.396, 10.436, 24.144], [3.778, 3.429, 25.627], [5.229, 1.597, 17.529], [8.832, 1.484, 21.607], [6.258, 5.185, 23.857], [6.589, 3.437, 25.672], [1.336, 6.931, 25.672], [4.833, 6.814, 22.008], [9.029, 3.435, 25.612], [9.758, 5.235, 17.544], [3.73, 5.18, 23.671], [6.011, 3.388, 20.083], [1.012, 1.685, 23.862], [6.59, 6.936, 25.671], [7.864, 7.122, 21.092], [3.042, 5.721, 15.775], [2.904, 6.829, 18.479], [5.167, 6.474, 14.997], [3.638, 7.906, 13.666], [0.651, 3.394, 19.95], [7.407, 8.286, 12.848], [3.796, 8.732, 17.811], [1.569, 0.84, 15.447], [10.243, 8.691, 19.921], [2.211, 9.014, 19.526], [0.112, 3.697, 12.458], [2.011, 8.935, 16.289], [7.935, 5.743, 12.902], [5.127, 8.82, 19.717], [8.068, 6.075, 17.768], [8.666, 1.428, 17.819], [3.76, 10.056, 14.696], [0.466, 6.855, 17.536], [10.092, 5.258, 15.552], [1.997, 2.04, 17.33], [3.572, 8.615, 21.428], [10.194, 9.282, 15.246], [8.993, 4.061, 13.897], [4.722, 1.643, 19.798], [4.837, 7.828, 11.726], [4.834, 5.39, 12.531], [3.951, 3.114, 17.195], [8.542, 9.914, 13.953], [1.212, 6.926, 15.258], [6.463, 6.625, 19.179]]}, "structure_after_r2SCAN": {"cell_angstrom": [10.5, 10.5, 31.0], "elements": "O O Si O Si O Si O O O O Si O Si O O Si O O O O O O Si O O O O Si O O O Si Si Si O O Si O O Si O Si O O Si Si O O Si O Si Si O Si Si O O O O O O O O O O O Si O O Si Si O O Hf Hf O O O Hf Hf O O O O Hf Hf O Hf O Hf Hf O O O O O O O Hf Hf O O O O O O O O O Hf Hf O O O Hf Hf O O Hf O Hf O O O O Hf O Hf Hf O Hf Hf O O O O O Hf O Hf O O O O O Pm O Sm O Sm O O O O O O O O Sm Pm O O Sm Sm O Pm O Pm O O Sm Pm Pm", "tags": "000011001110110101010000001100001000010110110011101011110100011001001010111221221112122122212111212211112111122112121222212221112221122212121221111111111111111111111111111111", "positions_angstrom": [[2.664, 7.051, 7.539], [5.564, 3.476, 8.01], [6.219, 0.589, 7.04], [2.446, 10.055, 8.95], [4.404, 3.568, 11.906], [5.872, 0.811, 10.472], [6.163, 3.412, 6.51], [1.375, 8.033, 5.506], [6.72, 0.408, 12.965], [7.394, 6.74, 10.383], [9.602, 7.289, 11.852], [8.824, 4.387, 7.328], [4.654, 5.286, 17.033], [6.687, 0.86, 14.582], [7.292, 1.156, 8.152], [1.3, 3.072, 17.813], [5.41, 6.345, 6.016], [3.958, 7.132, 9.847], [6.736, 7.254, 5.707], [0.134, 10.589, 9.964], [0.376, 8.959, 7.758], [8.032, 5.595, 8.008], [9.531, 3.603, 8.568], [0.558, 3.048, 8.59], [3.46, 4.846, 8.589], [6.916, 9.828, 6.306], [4.823, 3.483, 10.357], [8.481, 1.804, 10.511], [0.179, 8.973, 6.159], [4.008, 6.889, 5.322], [3.392, 2.081, 8.611], [5.607, 4.732, 5.693], [1.31, 4.106, 11.446], [7.649, 8.38, 6.498], [3.836, 6.4, 8.466], [9.908, 4.815, 6.187], [5.872, 1.86, 6.043], [0.491, 8.7, 15.807], [5.21, 6.528, 7.615], [1.115, 8.248, 10.299], [9.368, 0.418, 10.881], [7.77, 8.082, 8.108], [8.087, 6.511, 11.887], [9.793, 6.741, 9.345], [9.162, 8.438, 5.86], [3.307, 0.58, 7.988], [8.225, 6.824, 8.983], [9.614, 0.391, 12.451], [5.255, 0.334, 15.164], [0.934, 4.253, 6.082], [4.689, 2.04, 12.476], [4.21, 3.451, 8.874], [7.326, 0.848, 9.759], [4.484, 9.8, 12.276], [0.987, 9.439, 9.191], [5.358, 0.629, 12.024], [0.987, 2.714, 5.46], [1.126, 5.684, 10.988], [1.383, 4.032, 7.611], [1.86, 5.415, 5.449], [4.829, 0.07, 7.736], [1.041, 3.132, 10.132], [8.12, 9.971, 10.282], [2.594, 0.757, 6.533], [7.766, 3.491, 6.528], [7.845, -0.125, 15.226], [0.278, 0.039, 5.653], [2.464, 6.873, 5.919], [2.822, 3.86, 11.932], [0.528, 1.597, 7.842], [0.217, 6.954, 10.643], [1.073, 1.298, 6.312], [1.786, 5.209, 20.645], [4.662, 7.718, 15.562], [8.482, 4.142, 21.136], [1.985, 7.376, 24.912], [0.514, 7.379, 23.519], [1.8, -1.174, 21.259], [8.485, 7.387, 23.312], [1.987, 0.374, 24.912], [8.642, 7.306, 21.203], [9.392, 0.118, 19.548], [4.134, 3.627, 19.33], [0.839, 9.127, 25.333], [-0.061, -1.126, 17.216], [1.986, 3.872, 24.91], [9.902, 2.125, 23.797], [1.9, 2.183, 21.167], [7.239, 3.877, 24.896], [3.284, 5.625, 25.282], [4.649, 5.626, 23.806], [2.966, 0.436, 21.092], [3.282, 9.125, 25.287], [6.864, 3.438, 20.231], [6.261, 1.649, 17.917], [9.454, 1.914, 17.488], [8.486, 0.376, 23.314], [6.638, 0.624, 20.54], [0.517, 3.875, 23.514], [4.646, 9.126, 23.809], [3.16, 3.88, 21.194], [7.322, 8.8, 20.876], [6.159, -0.992, 17.985], [9.751, 5.653, 21.751], [3.231, 7.38, 23.326], [1.564, 0.34, 19.153], [9.675, 4.23, 19.455], [4.449, 2.097, 21.606], [7.093, 2.378, 14.692], [5.761, 7.377, 23.513], [4.65, 2.125, 23.806], [3.076, 3.946, 17.26], [9.273, 2.129, 21.518], [5.763, 0.374, 23.52], [3.187, -0.748, 16.876], [9.904, 5.626, 23.795], [0.493, 9.184, 19.741], [8.536, 5.629, 25.264], [6.093, 9.124, 25.331], [7.238, 7.378, 24.898], [8.489, 3.878, 23.311], [5.636, -1.243, 19.936], [0.839, 2.126, 25.333], [8.534, 9.129, 25.275], [3.235, 0.373, 23.326], [4.424, -1.224, 21.606], [0.601, 5.871, 19.031], [9.749, 9.141, 21.661], [7.24, 0.375, 24.902], [9.901, 9.129, 23.799], [3.283, 2.122, 25.282], [4.786, 0.408, 17.147], [8.382, 0.19, 21.265], [5.763, 3.877, 23.512], [6.094, 2.13, 25.327], [0.841, 5.624, 25.328], [4.371, 5.458, 21.663], [8.534, 2.128, 25.268], [9.139, 3.942, 17.141], [3.235, 3.872, 23.326], [5.541, 2.096, 19.738], [0.517, 0.377, 23.517], [6.095, 5.628, 25.326], [7.407, 5.875, 20.698], [2.589, 4.602, 15.387], [2.327, 5.591, 18.098], [4.542, 5.658, 14.701], [3.452, 7.177, 13.26], [0.22, 2.164, 19.609], [7.174, 7.472, 12.827], [3.472, 7.455, 17.447], [1.121, -0.519, 14.986], [9.76, 7.438, 19.55], [1.732, 7.717, 19.172], [0.384, 3.861, 12.724], [1.687, 7.585, 15.88], [8.248, 4.995, 12.275], [4.764, 7.478, 19.441], [7.465, 4.718, 17.546], [8.216, 0.09, 17.528], [3.393, 9.121, 14.436], [-0.147, 5.566, 17.162], [9.484, 3.988, 15.18], [1.474, 0.877, 16.88], [3.078, 7.283, 21.051], [9.864, 7.915, 14.917], [8.751, 3.079, 13.223], [4.259, 0.356, 19.43], [4.928, 7.5, 11.703], [5.157, 4.745, 12.671], [3.537, 1.957, 16.892], [8.646, 9.134, 13.504], [0.596, 5.591, 14.949], [5.925, 5.314, 18.986]]}, "notes_on_the_results": {"known_limit": "Where our DFT code holds a lanthanide's 4f shell in the core, it uses pslibrary's PAW files with an added f projector. That projector was set by agreement with VASP, so a repeat in VASP isn't wholly independent. "}, "run_times": ["melt and quench of 2 cells with the learned potential PET-MAD, 64 runs (174 atoms): 3,325 to 5,804 s each on 4 vCPUs (AMD EPYC, Intel Xeon).", "r²SCAN relaxation in our DFT code, 128 runs (174 atoms): 193 to 1,130 s each on 16 vCPUs (AMD EPYC, Intel Xeon).", "HSE06 single point in our DFT code, 4 runs (174 atoms): 570 to 1,102 s each on 16 vCPUs (AMD EPYC, Intel Xeon)."]}